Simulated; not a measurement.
{"formula": "CdSiAs2", "space_group": "I-42d", "property": "an insulator's optical gap, which is its quasiparticle gap less the exciton's binding", "method": {"name": "G₀W₀ with the Wannier–Mott model, starting from the crystal as relaxed in r²SCAN", "program": "dft", "as_run": ["Optical gap by G₀W₀, with the Wannier–Mott model in place of the Bethe–Salpeter equation, in the DFT code, from r²SCAN's states on its structure from r²SCAN. Spin–orbit coupling, phonons and the ions' screening are left out."], "by_quantity": ["optical gap: G₀W₀ and the Wannier–Mott model, for the lowest exciton, which may be dark or indirect; with the binding by the Wannier–Mott model"], "in_general": "The lowest singlet exciton's binding energy is taken off G₀W₀'s gap from r²SCAN, which copper can make 1 eV too low. Spin–orbit coupling, phonons and the ions' screening are left out. The result missed 45 measured optical gaps above 3 eV by 0.4 eV on average, against HSE06's 0.8. It was 0.3 eV too high in d⁰ and f⁰ oxides under 5 eV, probably partly because our basis is incomplete, and averaged 0.3 too low above 5 eV. The DFT code calculates the quasiparticle levels and solves the equation. Our own scripts extrapolate both in k-points and basis, subtract the binding from the gap, and use the Wannier–Mott formula for an exciton that is too wide.", "caveats": ["Those differ slightly, which adds to the error of any difference between the runs, and can by itself fail a check.", "No parameter was fitted to measurement, but r²SCAN is G₀W₀'s usual start here because it came nearest to measured gaps in tests, which may have included this crystal."]}, "notes": ["Optical gap by G₀W₀, with the Wannier–Mott model in place of the Bethe–Salpeter equation, in the DFT code, from r²SCAN's states on its structure from r²SCAN. Spin–orbit coupling, phonons and the ions' screening are left out."], "structure": {"cell": {"a": 5.918, "c": 10.937}, "sites": [["Cd", "4a", 0, 0, 0], ["Si", "4b", 0, 0, 0.5], ["As", "8d", 0.2905, 0.25, 0.125]], "relaxed_in": "r²SCAN", "starting_structure": "a calculated one from the Materials Project"}, "values": {"optical_gap_by_G₀W₀_and_the_Wannier–Mott_model_in_eV": "1.48 (with the binding by the Wannier–Mott model)", "energy_of_the_lowest_direct_exciton_by_G₀W₀_and_the_Wannier–Mott_model_in_eV": 1.48, "excess_of_the_least_direct_gap_over_the_band_gap_by_G₀W₀_before_the_exciton_in_eV": 0, "binding_energy_of_the_exciton_that_the_optical_gap_counts_in_eV": "0.01 (by the Wannier–Mott model)", "band_gap_by_G₀W₀_before_the_exciton_in_eV": 1.49, "is_found_to_have_a_dark_or_weak_lowest_exciton_with_no_bright_line_within_0.4_eV_(counted_as_no_if_its_brightness_isn't_calculated)": false}, "notes_on_the_results": {"notes": ["Band gap by G₀W₀: 1.49 eV, direct, at Γ.", "The bands' curvature at r²SCAN's least direct gap suggests an exciton with a radius of 116 Å, too wide for the equation's k-meshes, so the equation wasn't tried. The Wannier–Mott model stands in, with r²SCAN's masses and an electronic permittivity of 11.44 by perturbation theory. It gives a binding energy of 0.01 eV. The exciton's brightness isn't calculated.", "Optical gap: 1.48 eV, with a numerical error of about 0.06 eV."], "on_the_method": {"caveats": ["The bands' curvature at r²SCAN's least direct gap suggests an exciton with a radius of 116 Å, too wide for the equation's k-meshes, so the equation wasn't tried. The Wannier–Mott model stands in, with r²SCAN's masses and an electronic permittivity of 11.44 by perturbation theory. It gives a binding energy of 0.01 eV."], "uncertainty_of_the_calculation": {"optical gap": "0.06 eV"}}}, "run_times": {"this_calculation": ["G₀W₀@r²SCAN quasiparticle energies with their ground state, 2 runs (8 atoms, 489 bands, 100 eV screening cutoff): 22 s (4 k-points) and 23 s (32 k-points) on 4 vCPUs.", "G₀W₀@r²SCAN quasiparticle energies with their ground state (8 atoms, 4×4×4 k-mesh, 489 bands, 100 eV screening cutoff): 40 s on 16 vCPUs (Intel Xeon).", "G₀W₀@r²SCAN quasiparticle energies with their ground state, 3 runs (8 atoms, 4 k-points): from 31 s (522 bands, 105 eV screening cutoff) to 19 min (1,877 bands, 260 eV screening cutoff) on 4 vCPUs (AMD EPYC), summing to 21 min.", "r²SCAN single point with band energies, 2 runs (8 atoms): 16 s (75 k-points, bands at 10 k-points) and 22 s (200 k-points, bands at 53 k-points) on 4 vCPUs.", "r²SCAN DFPT permittivity and Born charges with their ground state (8 atoms, 245 k-points, 1,344-point k-mesh for the field's response in a reduced basis): 11 min on 16 vCPUs (AMD EPYC).", "Together these used 4.7 vCPU-hours."]}}